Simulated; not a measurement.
{"formula": "RbBa2(N3)5", "space_group": "P2/c", "property": "electronic permittivity and Born charges", "method": {"name": "HSE06 perturbation theory, with the ions held, on the structure from r²SCAN", "program": "dft", "known_error": "In our tests of HSE06 on 19 crystals without moments, the electronic permittivity was typically 2% from the measured one, and at worst 35% too low."}, "notes": ["The indices and the reflectance, at normal incidence, hold well below the gap and above the vibrations, and the polarisability is by Clausius and Mossotti's relation. A single permittivity is a mean over directions, and the single index and the reflectance follow from the mean electronic permittivity. The principal indices are listed lowest first, and the birefringence is their spread.", "Tensors have x along a and y in the plane of a and b, and a Born tensor is that of the atom at its site's listed position, with a row for each direction of the field. An element's sites are numbered in the structure's order.", "The structure's stability wasn't tested in HSE06.", "The remaining notes are on the crystal's structure and ground state.", "r²SCAN makes azides too stable beside N₂. So an azide can seem stable though the real one would release energy by giving off N₂.", "The gap in r²SCAN is typically 20 to 30% too narrow, by our tests."], "caution": "Some of these results are doubtful; see the notes after them.", "structure": {"cell": {"a": 8.705, "b": 5.642, "c": 14.606, "beta": 126.47}, "sites": [["Rb", "2e", 0, 0.0785, 0.25], ["Ba", "4g", 0.3126, 0.4974, 0.0502], ["N", "2a", 0, 0, 0], ["N", "2d", 0.5, 0, 0], ["N", "2f", 0.5, 0.0046, 0.25], ["N", "2f", 0.5, 0.2122, 0.25], ["N", "2f", 0.5, 0.7968, 0.25], ["N", "4g", 0.0889, 0.4937, 0.1365], ["N", "4g", 0.1336, 0.0037, 0.9985], ["N", "4g", 0.1626, 0.4398, 0.7305], ["N", "4g", 0.2353, 0.3751, 0.8239], ["N", "4g", 0.4277, 0.1733, 0.4468]], "relaxed_in": "r²SCAN", "starting_structure": "a measured one from the Crystallography Open Database"}, "values": {"electronic_permittivity": 2.91, "refractive_index": 1.71, "principal_refractive_indices": [1.625, 1.743, 1.744], "birefringence": 0.119, "reflectance_below_the_gap": 0.068, "electronic_polarisability_Å3_per_formula_unit": 26.8, "electronic_permittivity_tensor": [[2.67, 0, -0.1], [0, 3.04, 0], [-0.1, 0, 3.01]], "born_charges_e": [{"site": "Rb", "mean": 1.22, "tensor": [[1.22, 0, -0.1], [0, 1.3, 0], [0.05, 0, 1.14]]}, {"site": "Ba", "mean": 2.94, "tensor": [[2.71, 0.03, -0.06], [-0.09, 3.04, -0.27], [-0.1, 0.18, 3.06]]}, {"site": "N1", "mean": 1.34, "tensor": [[4.24, 0.07, -0.05], [0.14, -0.16, 0.02], [-0.27, 0.02, -0.05]]}, {"site": "N2", "mean": 1.38, "tensor": [[0.03, 0.55, 0.35], [0.5, 3.02, 2.05], [0.29, 1.58, 1.09]]}, {"site": "N3", "mean": 1.52, "tensor": [[0.03, 0, 0.01], [0, 4.66, 0], [0.03, 0, -0.13]]}, {"site": "N4", "mean": -1.51, "tensor": [[-0.42, 0, -0.09], [0, -3.29, 0], [0.13, 0, -0.82]]}, {"site": "N5", "mean": -1.47, "tensor": [[-0.43, 0, -0.1], [0, -3.27, 0], [-0.05, 0, -0.72]]}, {"site": "N6", "mean": -1.44, "tensor": [[-0.84, 0.09, 0.4], [0.09, -0.74, -0.63], [0.34, -0.66, -2.73]]}, {"site": "N7", "mean": -1.35, "tensor": [[-2.75, -0.03, 0.06], [-0.11, -0.73, 0.01], [0.12, 0, -0.56]]}, {"site": "N8", "mean": 1.37, "tensor": [[0.04, 0.25, -0.71], [0.2, 0.37, -1.2], [-0.62, -1.33, 3.7]]}, {"site": "N9", "mean": -1.32, "tensor": [[-0.66, -0.17, 0.41], [-0.07, -0.7, 0.59], [0.31, 0.62, -2.62]]}, {"site": "N10", "mean": -1.44, "tensor": [[-0.84, 0.26, -0.12], [0.26, -2.38, 0.85], [-0.15, 0.89, -1.11]]}]}, "ground_state": {"method": "r²SCAN", "program": "dft", "energy_above_hull_meV_per_atom": 49, "magnetic_order": "none"}, "notes_on_the_results": {"notes": ["Those differ slightly, which adds to the error of any difference between the runs, and can by itself fail a check.", "The field's k-mesh was a little too coarse. So HSE06's response is corrected by two thirds of the change that r²SCAN shows from that mesh to a converged one, since HSE06's electronic permittivity changed by about that share in our tests. Uncorrected, the mean electronic permittivity is 2.88."]}, "run_times": {"this_property": ["HSE06 single point (36 atoms, 4 k-points): 13 s on 16 vCPUs (AMD EPYC).", "HSE06 DFPT permittivity and Born charges with their ground state (36 atoms, 4 k-points): 11 min on 16 vCPUs (AMD EPYC).", "r²SCAN DFPT permittivity and Born charges with their ground state (36 atoms, 4 k-points): 42 s on 16 vCPUs (AMD EPYC).", "r²SCAN DFPT permittivity and Born charges with their ground state (36 atoms, 18 k-points, further k-points of its own for the field's response): 29 s on 16 vCPUs (AMD EPYC).", "Together these used 3.3 vCPU-hours."]}}